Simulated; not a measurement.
{"formula": "La3WO7", "space_group": "P2_1/m", "property": "band gap", "method": {"name": "HSE06, without phonons or spin–orbit coupling", "program": "dft", "known_error": "In our one test on a magnet of a 4d or 5d metal HSE06's gap was about 2 eV wider than the measured one, and in 44 magnetic insulators of 3d metals it missed by 0.7 eV on average."}, "notes": ["Those differ slightly, which adds to the error of any difference between the runs, and can by itself fail a check.", "Spin–orbit coupling, which is left out, may change this gap.", "An atomic sphere holds only a third to three quarters of a 4d or 5d ion's spin.", "Coordinates of k are in the reciprocal axes of the conventional cell.", "The remaining notes are on the crystal's structure and ground state.", "The gap in r²SCAN+U may be too narrow, but a U on Mo or W can also open a gap in a crystal that is really a metal.", "The magnetic orders were compared without spin–orbit coupling, which is strong on W, and can change which is lowest.", "r²SCAN+U can choose the wrong magnetic order, or give one to a crystal that really has none.", "A U can give moments to a compound with one d electron that really has none, as it does the metal SrVO₃, and VO₂, whose ions really pair.", "With a U, an order of the d orbitals can distort a crystal far more than it really does."], "caution": "Some of these results are doubtful; see the notes after them.", "values": {"band_gap_eV": 1.32, "gap_type": "indirect", "valence_top_at": "zone-boundary point k = (0, 0.5, 0)", "conduction_bottom_at": "Γ", "least_direct_gap_eV": 1.55, "least_direct_gap_at": "zone-boundary point k = (0, 0, 0.5)", "band_gap_with_spin_orbit_eV": null, "sizes_of_the_largest_moments_within_atomic_spheres_μB": {"W": 0.38}}, "structure": {"cell": {"a": 6.674, "b": 7.773, "c": 6.779, "beta": 111.59}, "sites": [["La", "2a", 0, 0, 0], ["La", "2e", 0.0828, 0.25, 0.5278], ["La", "2e", 0.5269, 0.25, 0.0772], ["W", "2d", 0.5, 0, 0.5], ["O", "2e", 0.1501, 0.25, 0.8885], ["O", "2e", 0.4281, 0.25, 0.4345], ["O", "2e", 0.9023, 0.25, 0.1631], ["O", "4f", 0.2007, 0.538, 0.4503], ["O", "4f", 0.4269, 0.5329, 0.1839]], "relaxed_in": "r²SCAN+U (U = 3 eV on W)", "starting_structure": "a calculated one from the Alexandria database"}, "ground_state": {"method": "r²SCAN+U", "program": "dft", "energy_above_hull_meV_per_atom": 10, "band_gap_eV": 1.5, "band_gap_with_spin_orbit_eV": 1.43, "magnetic_order": "antiferromagnetic"}, "notes_on_the_results": {"notes": ["HSE06 can hold up moments and open a false gap in a compound of a 4d or 5d metal that is really a metal, as many ruthenates and molybdates are.", "HSE06 with spin–orbit coupling isn't set up here for magnets. The change that the coupling makes in r²SCAN+U would leave a gap of 1.25 eV, but what it does to this partly filled shell there needn't hold in HSE06.", "The remaining notes are on the crystal's structure and ground state.", "The crystal's relaxation began in space group Cmcm with 22 atoms in the primitive cell, and didn't keep that symmetry.", "The lowest calculated mixture of competing phases rests on the fitted energy of W, with which that metal's compounds are usually off by 0.1 eV for each of its atoms, and seldom by over 0.3. Alloys and other metal-rich compounds of W are left out in r²SCAN+U, and one of them might lower the mixture."]}, "run_times": {"this_property": ["HSE06 single point with band energies (22 atoms, 3×3×3 k-mesh, bands at 6 k-points, spin-polarised): 67 s on 16 vCPUs (AMD EPYC).", "PBEsol+U single point, 2 runs (22 atoms, 8 k-points, spin-polarised): 13 s each on 4 vCPUs (AMD EPYC).", "PBEsol+U search for the lowest filling of the orbitals (22 atoms, 8 k-points, spin-polarised, light settings): 89 s on 4 vCPUs (AMD EPYC).", "HSE06 single point with band energies (22 atoms, 3×3×3 k-mesh, bands at 7 k-points, spin-polarised): 8.6 min on 16 vCPUs (AMD EPYC).", "Together these used 2.7 vCPU-hours."]}}